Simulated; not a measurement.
{"formula": "Rb2LiCaBr5", "space_group": "Cmc2_1", "property": "effective masses", "method": {"name": "r²SCAN+rVV10 without spin–orbit coupling or phonons, as the bare bands' conductivity masses, averaged over each edge's carriers at 300 K", "program": "The DFT code and BoltzTraP2 26.3.1", "known_error": "We have no test on bands as narrow as its holes', whose masses depend strongly on the functional, and whose real carriers often hop as small polarons, while in our tests the electrons' masses of 12 semiconductors were 8% off HSE06's."}, "notes": ["A carrier's mass is the harmonic mean over directions.", "The distance to the next band is the least at one k-point, among the states within 0.1 eV of the edge.", "Values are capped at 50 mₑ. A heavier mass is only rough, and the interpolation's noise can make it far too light.", "Coordinates of k are in the reciprocal axes of the conventional cell.", "The remaining notes are on the crystal's structure and ground state.", "The gap of a halide in r²SCAN+rVV10 is typically 25 to 35% too narrow, by our tests."], "caution": "Some of these results are doubtful; see the notes after them.", "structure": {"cell": {"a": 4.388, "b": 19.257, "c": 13.742}, "sites": [["Rb", "4a", 0, 0.108, 0], ["Rb", "4a", 0, 0.1282, 0.3687], ["Li", "4a", 0, 0.4468, 0.2434], ["Ca", "4a", 0, 0.2048, 0.6657], ["Br", "4a", 0, 0.055, 0.6501], ["Br", "4a", 0, 0.2883, 0.0258], ["Br", "4a", 0, 0.3117, 0.3071], ["Br", "4a", 0, 0.3509, 0.6813], ["Br", "4a", 0, 0.5017, 0.4023]], "relaxed_in": "r²SCAN+rVV10", "starting_structure": "a calculated one from the Alexandria database"}, "values": {"electron_mass_mₑ": 0.88, "electron_masses_by_direction_mₑ": {"along a": 0.44, "along c": 1.0, "along b": 5.7}, "electron_density_of_states_mass_mₑ": 1.5, "effective_density_of_conduction_states_at_300_K_per_cm3": 4.7e+19, "conduction_bottom_at": "zone-boundary point k = (0, 1, 0)", "distance_to_the_next_conduction_band_eV": 0.0, "hole_mass_mₑ": 4.5, "hole_masses_by_direction_mₑ": {"along a": 1.7, "along c": 12, "along b": "over 50"}, "hole_density_of_states_mass_mₑ": 5.8, "effective_density_of_valence_states_at_300_K_per_cm3": 3.5e+20, "valence_top_at": "Γ", "distance_to_the_next_valence_band_eV": 0.0}, "ground_state": {"method": "r²SCAN+rVV10", "program": "dft", "energy_above_hull_meV_per_atom": 9, "magnetic_order": "none"}, "notes_on_the_results": {"notes": ["The valence band comes within 0.02 eV of its top at the zone-boundary point k = (0, 1, 0) too.", "Holes, whose edge lies at Γ: 1.70 mₑ along a, 12.5 along c and 340 along b, with a harmonic mean of 4.47. Their band comes within 0.02 eV of that edge at the zone-boundary point k = (0, 1, 0), where the gap counts as direct. Their density-of-states mass, with all bands and valleys, is 5.80 mₑ. At the edge's own wavevector, the next band lies 0.06 eV lower. Among the states within 0.1 eV of the edge, that vertical distance falls to zero.", "HSE06 puts the conduction bottom at Γ, so the electrons' masses may differ from these."]}, "run_times": {"this_property": ["r²SCAN+rVV10 single point with band energies, 6 runs (18 atoms, 20 k-points): from 24 s (bands at 28 k-points) to 3.3 min (bands at 320 k-points) on 16 vCPUs (Intel Xeon), summing to 7.5 min.", "r²SCAN+rVV10 single point with band energies (18 atoms, 20 k-points, bands at 1 k-point): 21 s on 4 vCPUs (Intel Xeon).", "BoltzTraP2, band interpolation and Boltzmann transport (18 atoms, 12 bands, 379 irreducible k-points): 12 s on 4 vCPUs (AMD EPYC).", "Together these used 2.0 vCPU-hours."]}}